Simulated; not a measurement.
{"formula": "MgAl2SiN4", "space_group": "I-42m", "property": "point defect", "of": {"defect": "C on N's site"}, "method": {"name": "r²SCAN supercell at one k-point, searched from several starting structures in PBEsol, relaxed in VASP, given its energies by single points in our DFT code, corrected for its size, and set against HSE06's band edges", "program": "VASP 6.6.1 for the supercells' structures, with our DFT code for their energies, our DFT code for the band edges and the permittivity, and pydefect 0.10.1 for the correction", "known_error": "Twenty-four acceptors' levels were 0.26 eV from measured ones on average, and mostly too deep; formation energies were 0.5 eV off for Schottky and Frenkel pairs, nearly all in halides, and a like calculation of neutral oxygen vacancies was 0.8 eV off. All those tests but the oxygen vacancies' had VASP's energies for the supercells, and not our DFT code's. The cells weren't relaxed again in our DFT code, which would usually change the energies only slightly. A capture's relaxation and emission peak are more sensitive to that."}, "notes": ["Charges from +3 to −1 were calculated, in a supercell of 80 atoms whose images lie 9.5 Å apart. There, at one mean-value k-point, away from Γ, VASP relaxed 16 defect structures with PBEsol, and then, with r²SCAN, the best at each charge that the defect held. A relaxation stops, often at its first step in the second functional, once it is predicted to gain under 4 meV more in the first or 8 meV in the second, and that gain is counted. One that runs out of steps may have up to 50 meV left. The size correction (after Kumagai and Oba) uses a static permittivity of 7.8 to 8.6 by axis.", "Aligned by the mean electrostatic potential, HSE06's valence-band top lies 0.69 eV below r²SCAN's, and its conduction-band bottom 0.01 eV below r²SCAN's, whose gap is 3.80 eV with the supercell's settings. Unless it is said below, a deep level stays put while those edges move, so its depth changes by that edge's shift.", "N₂ is taken as no richer than at 1000 K and 1 bar, and all else is at 0 K.", "The remaining notes are on the crystal's structure and ground state.", "The gap in r²SCAN is typically 20 to 30% too narrow, by our tests."], "caution": "Some of these results are doubtful; see the notes after them.", "structure": {"cell": {"a": 4.466, "c": 8.417}, "sites": [["Mg", "2a", 0, 0, 0], ["Al", "4d", 0, 0.5, 0.25], ["Si", "2b", 0, 0, 0.5], ["N", "8i", 0.2211, 0.2211, 0.3737]], "relaxed_in": "r²SCAN", "starting_structure": "a calculated one from the Alexandria database"}, "values": {"host_band_gap_eV": 4.48, "stable_charges": [2, 1, 0, -1], "transition_levels": [{"charges": "+2/+1", "above_valence_band_eV": 0.38, "below_conduction_band_eV": 4.1}, {"charges": "+1/0", "above_valence_band_eV": null, "below_conduction_band_eV": null}, {"charges": "0/-1", "above_valence_band_eV": 2.5, "below_conduction_band_eV": 1.98}], "formation_energy_with_fermi_level_at_valence_band_top_eV": {"+3": null, "+2": null, "+1": null, "0": 1.98, "-1": 4.49}, "formation_energy_with_fermi_level_in_mid_gap_eV": 1.98, "growth_for_these_energies": {"favours_the_defect": "most", "chemical_potentials_from_elements_at_0_K_eV": {"C": 0.0, "N": -2.44}, "in_equilibrium_with": ["the phases into which the crystal would decompose, in its place", "elemental C", "solid MgSiN₂ from the Materials Project", "solid SiC from the Materials Project", "solid Mg₂Si from the Materials Project"]}, "unpaired_electrons": {"+2": null, "+1": null, "0": 1, "-1": 0}, "capture_of_a_carrier": {"charge_before": -1, "captures": "hole", "zero_phonon_line_eV": 2.5, "relaxation_energy_eV": 0.69, "mean_phonon_energy_meV": 81, "huang_rhys_factor": null, "classical_barrier_to_nonradiative_capture_eV": null, "emission_peak_if_radiative_eV": 1.81, "emission_width_at_300_K_eV": 0.58}}, "ground_state": {"method": "r²SCAN", "program": "our DFT code", "energy_above_hull_meV_per_atom": 43, "magnetic_order": "none"}, "notes_on_the_results": {"notes": ["The formation energies and levels are from single points in our DFT code with r²SCAN, at the same k-point, on the structures that VASP relaxed: the perfect cell's and the defect's at charges of +3, +2, +1, 0 and −1. The elements' energies are our DFT code's too, as the chemical potentials are. The structures, the spins, the orbitals that decide which states count and the relaxation that follows a capture are VASP's. So are r²SCAN's own gap and band edges above, and the energy by which the perfect crystal traps a carrier, which therefore compares only roughly with the energies here.", "At a charge of −1, it has 1 Si at 1.77 Å, 2 Al at 1.90 Å and 1 Mg at 2.06 Å, where N had 1 Si at 1.75 Å, 2 Al at 1.90 Å and 1 Mg at 2.06 Å. At a charge of 0, with one unpaired electron and 59% of the atoms' spin on one C, it has 1 Si at 1.81 Å, 2 Al at 1.96 Å and 1 Mg at 2.17 Å, where N had 1 Si at 1.75 Å, 2 Al at 1.90 Å and 1 Mg at 2.06 Å. At a charge of +1, it has 1 Si at 1.79 Å, 2 Al at 2.00 Å, 1 N at 2.03 Å and 1 Mg at 2.48 Å, where N had 1 Si at 1.75 Å, 2 Al at 1.90 Å and 1 Mg at 2.06 Å, and lies 0.4 Å off the site. At a charge of +2, with one unpaired electron and 50% of the atoms' spin on one C, it has 1 N at 1.57 Å and 1 Si at 1.80 Å, where N had 1 Si at 1.75 Å, 2 Al at 1.90 Å and 1 Mg at 2.06 Å (of which 1 Mg is now 2.75 Å away and 2 Al are now 2.12 Å away), and lies 0.7 Å off the site.", "These energies put the crystal 43 meV per atom above its competing phases of other formulas, so it is taken as level with them, which narrows the chemical potentials' range or fixes them.", "At a charge of −1 the defect can capture a hole from the valence-band top, which frees 2.50 eV. The atoms then move, by 1.0 amu^½ Å in mass-weighted distance, and give 0.69 eV to phonons, so the emission peaks at 1.81 eV. Of that relaxation, 0.23 eV is the correction for the cell's size, mostly for the ions' polarisation beyond it. The motion and its forces are only those within the cell. By the forces that set off that motion, the phonons' mean energy is 81 meV. That makes the band 0.56 eV wide at half its height in the cold, and 0.58 eV at 300 K. The classical barrier to capture and the Huang–Rhys factor are too sensitive to the small forces that were left on the initial structure to be given. Any error in HSE06's gap passes into these energies. Stiff modes rule the phonons' mean energy, so a Huang–Rhys factor made from it would be a lower bound. The hole is taken from its band's edge, though by this method it first traps itself in this crystal, by 0.37 eV, which would lower the zero-phonon line by as much. In our tests in GaN, this method's emission peaks were 0.15 to 0.9 eV too low.", "At a charge of +3, where it isn't stable, the last carriers may be the band's own, which only so small a cell holds near the defect. The size correction reaches 2.1 eV, so the energy at a charge of +3 is less sure. The level (+2/+1) lies inside r²SCAN's own valence band, and would leave the gap if it moved with that edge to HSE06's. By this method, the last hole at a charge of +2 is bound hardly more deeply, if at all, than one that traps itself in the perfect crystal, which gains 0.37 eV with its self-interaction avoided. So it may belong or pass to the host, and that charge may not be stable. Only the nearest neighbours are listed, so longer bonds may be left out. HSE06 often makes so wide a gap too narrow, by a few tenths of an eV or, in the widest, by over 2 eV, so levels may lie further from one edge or both than is given, and one just inside the true gap may be missed. The edges' error also passes into the formation energies of charged states, and of those with a shallow or localised carrier.", "With two or more holes, this defect may have a lower structure than the search found, since the atoms around it can then bond or move in more ways than were tried. So the values that this is likeliest to change aren't given, and the others are for the structures that were found."]}, "run_times": {"this_property": ["Our DFT code, r²SCAN single point (8 atoms, 5×5×5 k-mesh): 6 s on 4 vCPUs (AMD EPYC).", "Our DFT code, HSE06 single point with band energies (8 atoms, 75 k-points, bands at 4 k-points): 20 s on 16 vCPUs (AMD EPYC).", "Our DFT code, r²SCAN single point with band energies (8 atoms, 245 k-points, bands at 4 k-points): 7 s on 4 vCPUs (AMD EPYC).", "Our DFT code, r²SCAN DFPT Γ-point phonons, permittivity and Born charges with their ground state (8 atoms, 5×5×5 k-mesh, further k-points of its own for the field's response): 16 s on 4 vCPUs (Intel Xeon 6975P-C).", "pydefect, finite-size charge corrections, 19 runs: 2 to 3 s each on 4 vCPUs (AMD EPYC), summing to 42 s.", "Our DFT code, r²SCAN single point, 6 runs (80 atoms, 1 k-point): from 15 s to 63 s (spin-polarised, charged cell) on 4 vCPUs (Intel Xeon), summing to 3.8 min.", "Its runs, timed or not, include those on the perfect crystal, and any on an element, but not those behind its hull of competing phases."]}}